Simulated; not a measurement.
{"formula": "BaMn8O16", "space_group": "P2/c", "property": "refractive index and optical absorption", "method": {"name": "r²SCAN+U by independent particles, moved to HSE06's gap, without excitons, local fields, phonons or spin–orbit coupling", "program": "dft", "known_error": "We have no test on magnets, and in our tests on 54 other crystals with direct gaps over 1.2 eV, it missed the refractive index measured below the gap by 3% on average."}, "notes": ["HSE06 can hold up moments and open a false gap in a compound that is really a metal, as many with one d electron or a mixed valence are.", "The onsets share the error of HSE06's gap. In our tests on 44 magnetic insulators of 3d metals, HSE06 missed the measured gap, mostly an edge of absorption, by 0.7 eV on average, and was usually too wide.", "Coordinates of k are in the reciprocal axes of the conventional cell.", "The remaining notes are on the crystal's structure and ground state.", "In our tests on oxides, the gap in r²SCAN with a U missed measured ones by 0.5 eV on average, and was about as often too wide as too narrow.", "r²SCAN+U can choose the wrong magnetic order, or give one to a crystal that really has none."], "caution": "Some of these results are doubtful; see the notes after them.", "values": {"refractive_index_at_long_wavelengths": 2.56, "electronic_permittivity": 6.57, "refractive_index_at_589_nm": 2.97, "refractive_index_at_589_nm_by_polarisation": {"at 26° from a": 2.62, "along b": 2.85, "at 17° from c": 3.28}, "birefringence_at_long_wavelengths": 0.203, "birefringence_at_589_nm": 0.66, "abbe_number": null, "onset_of_direct_absorption_at_1_per_μm_eV": 1.63, "onset_above_band_gap_eV": 0.02, "onset_of_direct_absorption_at_10_per_μm_eV": 1.75, "direct_absorption_at_589_nm_per_μm": 17, "efficiency_of_an_ideal_solar_cell_0.5_μm_thick_by_direct_absorption_percent": 29.4}, "structure": {"cell": {"a": 9.627, "b": 5.764, "c": 13.902, "beta": 133.38}, "sites": [["Ba", "2e", 0, 0.132, 0.25], ["Mn", "4g", 0.1813, 0.1282, 0.5856], ["Mn", "4g", 0.1805, 0.3717, 0.0833], ["Mn", "4g", 0.4769, 0.3827, 0.8944], ["Mn", "4g", 0.4836, 0.1206, 0.4007], ["O", "4g", 0.054, 0.1214, 0.9553], ["O", "4g", 0.0567, 0.3744, 0.4568], ["O", "4g", 0.2744, 0.1209, 0.2066], ["O", "4g", 0.2777, 0.3786, 0.6997], ["O", "4g", 0.3534, 0.1121, 0.911], ["O", "4g", 0.3556, 0.3685, 0.4007], ["O", "4g", 0.3869, 0.1297, 0.596], ["O", "4g", 0.383, 0.3582, 0.0974]], "relaxed_in": "r²SCAN+U (U = 1.7 eV on Mn)", "starting_structure": "a calculated one from the Materials Project"}, "ground_state": {"method": "r²SCAN+U", "program": "dft", "energy_above_hull_meV_per_atom": 0, "magnetic_order": "antiferromagnetic"}, "notes_on_the_results": {"notes": ["Every transition is moved up by 1.07 eV, which makes the least direct gap 1.62 eV, as in HSE06. That is also its band gap. The calculated cell is nearly 4 copies of a smaller one, whose bands it folds together, so the least direct gap here may be an indirect gap of that smaller cell.", "The transition across r²SCAN+U's least direct gap, at a point near k = (0.24, 0.34, −0.6) in this cell's folded zone, is forbidden or nearly so: its Kane energy 2|p|²/m is under 0.01 eV. The first transition at that point whose mean Kane energy is 1 eV or more lies 3.03 eV higher.", "Some polarisation reaches 1 per μm at 1.62 eV, and at 1.79 eV all of them do, a spread of 0.17 eV. The first polarisation lies at 59° from c and the last at 12° from a, 62° apart.", "Up to 9 eV, the mean ε₂, smoothed by 0.1 eV, has peaks of 3.1 at 2.1 eV and 8.2 at 5.0 eV.", "Light of 589 nm lies above the direct gap, so the index there is the real part of a complex one, which we haven't tested and which can change fast with the wavelength. The mean index rises by 0.0941 from 656 to 486 nm, for an Abbe number of 20.5, which doesn't count, since the crystal absorbs at or near those wavelengths.", "The mean indices, the absorption, its onsets and the efficiency are from n and k averaged over the three principal polarisations, whose permittivities are the eigenvalues of the complex tensor. The electronic permittivity is the mean of those eigenvalues in the static limit, and so needn't be the mean index squared. At 589 nm the three polarisations have indices of 2.64, 2.85 and 3.41, and coefficients 4πk/λ of 2.0, 7.9 and 41 per μm. The principal polarisations aren't all linear here, so their indices differ from those of linear ones, which give the birefringence. The onsets that are given for single polarisations are for linear ones, which needn't be these. Where the polarisations differ much, a real film or powder can be far from their mean, depending on its grains' size and orientation.", "Sunlight (AM1.5G) offers 24.9 mA/cm² above the band gap of 1.62 eV, of which a film 500 nm thick on a mirror, with no reflection at its front, absorbs 24.2. With only the radiative loss of a perfect absorber with that gap, a film's efficiency would be 29.4%. That is as uncertain as the absorption near the edge.", "The shift exceeds the gap that it corrects, so the strength of the absorption near the edge is uncertain. Where that absorption is strong, the index is uncertain too, even at long wavelengths. In a magnet one shift for all transitions is crude, and those within an ion's own shell, which colour many such crystals, are missing.", "The remaining notes are on the crystal's structure and ground state.", "Against the structure on which the magnetic orders were first compared, the lowest one's relaxation strains the crystal by up to 2.3% and shifts atoms by up to 0.12 Å."]}, "run_times": {"this_property": ["HSE06 single point with band energies (50 atoms, 18 k-points, bands at 12 k-points, spin-polarised): 88 s on 32 vCPUs (AMD EPYC).", "r²SCAN+U single point with independent-particle optics (50 atoms, 72 k-points, 36-point k-mesh for the optics, 446 bands, k·p interpolation between the k-points, spin-polarised): 4.8 min on 16 vCPUs (Intel Xeon).", "r²SCAN+U single point with independent-particle optics (50 atoms, 72 k-points, 1 k-point for the optics, 151 empty bands, spin-polarised): 7.0 min on 16 vCPUs (Intel Xeon).", "Together these used 3.9 vCPU-hours."]}}